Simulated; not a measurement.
{"fragment": "CCHCHCHCCHCHC", "formula": "C8H5", "face": "Pt(111)", "about": "Part of a network of reactions for the thermal atomic layer deposition of Pt on itself. The slab was cut from the crystal at rev-vdW-DF2's lattice (a = 3.954 Å), and is 6.8 Å thick, with its lowest 50% of atoms held. In rev-vdW-DF2's tests of this slab with Cl, CO and an adatom, a finer k-mesh than the energies' moved an energy of adsorption by up to 0.02 eV (1.5%), a wider cell (where the site was the same) by 0.03 eV (1.7%), and more held layers by 0.04 eV (2.7%), where the percentages are of those energies' mean size.", "method": "Plane-wave PAW DFT. rev-vdW-DF2 made the structures and vibrations, from starts that learned potentials proposed, and r²SCAN+rVV10, optB88-vdW and RPBE are single points on those structures. optB88-vdW is close kin to rev-vdW-DF2, so their agreement shows little, and RPBE has no dispersion, so it binds large fragments too weakly. A star marks what is adsorbed. Each fragment is alone in its cell on a clean face, where a film that grows is crowded and rough. Energies are electronic, with no zero-point energy unless they say so. The slab is Pt76, with its lowest 38 atoms held, in a cell of 1.29 nm² by 22.5 Å, with a dipole correction. Its k-mesh is 2×2 shifted for structures and 3×3 shifted for energies, which are extrapolated from a Gaussian smearing of 0.2 eV. Each energy had a search for lower electronic states. rev-vdW-DF2's also tested for a magnet, and the other methods have spin only where it found one. Free molecules and solids were relaxed in rev-vdW-DF2 too, in cells and meshes of their own, and each method has one cutoff for them and the slab. Atoms count as bonded within 1.22 times the sum of their covalent radii plus 0.1 Å, and hollows of different stacking aren't told apart. Wavenumbers are with the slab held still, so by the reduced mass the stretch of a bond to one of its atoms is too low, by up to about half where that atom is much the lighter.", "search": "The learned potential PET-MAD relaxed 112 starts, which were made by docking it at random sites. It then tried 96 changes to the lowest. Another learned potential relaxed 144 more starts. DFT relaxed 5 of the proposed structures.", "known_errors": ["Against 9 binding energies of H, O and small molecules on Ru, Rh and Ir, derived from measurements, the mean absolute error was 0.33 eV (29% of the mean size) in rev-vdW-DF2, 0.49 (43%) in r²SCAN+rVV10, 0.33 (29%) in optB88-vdW and 0.29 (25%) in RPBE. In rev-vdW-DF2, all of them were too strong. RPBE's error is mostly that of NH₃ and two alkanes, which it binds too weakly or not at all. In rev-vdW-DF2, 7 differences between them of over 0.2 eV (0.61 on average) were 25% off, and 100% had the right sign. So rev-vdW-DF2 missed our pass mark (0.2 eV and 25%, with differences under 50% off and 85% right in sign). Trends between faces are barely tested. No measured case had a halogen, a precursor or a large ligand, or was on Mo or a compound.", "A random 75 early fragments were searched again, about three times as hard and from another seed. In rev-vdW-DF2 that found a state over 0.1 eV lower (3% of a mean formation energy) in 6 of them, by at most 0.8 eV. The larger ones among them had had about 50 to 65 starts on PET-MAD, where later ones have 112."], "first_starts_that_became_something_else_on_PET-MAD": {"CHCCHCHCCHCHC*": 6, "cyclo[C(CHCHC)CCHCHCH]*": 4, "cyclo[CCH(CHC)CHCCHCH]*": 4, "cyclo[CCH(CCHCHCHC)CH]*": 2, "others": 10}, "formation_energy_eV": {"reaction": "8 CH4(g) → CCHCHCHCCHCHC* + 13.5 H2(g)", "rev-vdW-DF2": 8.39, "r²SCAN+rVV10": 9.02, "optB88-vdW": 8.61, "RPBE": 11.35, "range": "2.96 eV, 32% of their mean size (0.63 eV without RPBE)", "signs": "agree"}, "in_rev-vdW-DF2": {"bonded": "C to 3 Pt (×2); C to 2 Pt; C to 1 Pt (×2)", "bonds_to_the_slab_Å": {"C1–Pt(s)": [1.95, 2.04, 2.06], "C6–Pt(s)": [2.11, 2.13], "C7–Pt(s)": [2.17], "C11–Pt(s)": [2.23], "C13–Pt(s)": [1.96, 1.99, 2.12]}, "own_bonds_Å": {"C1–C2": 1.44, "C2–C4": 1.37, "C4–C6": 1.45, "C6–C7": 1.48, "C7–C9": 1.43, "C9–C11": 1.43, "C11–C13": 1.43}, "bader_charge_e": -0.32, "bader_charges_e": {"C1": -0.23, "C2": 0.01, "C4": 0.01, "C6": -0.12, "C7": -0.04, "C9": -0.01, "C11": -0.04, "C13": -0.24}, "work_function_eV": {"clean": 5.95, "with_it": 4.76}, "d_band_centre_of_the_bonded_atoms_when_clean_eV": -2.18, "largest_move_of_a_slab_atom_Å": 0.25, "wavenumbers_cm-1": "141 157 192 242 295 316 362 393 414 431 449 479 521 549 636 711 741 767 814 850 882 916 941 996 1093 1104 1127 1163 1175 1318 1349 1368 1390 1440 2999 3055 3060 3072 3096", "poses_and_their_eV_above_it_on_the_structures_mesh": [["C to 3 Pt (×2); C to 2 Pt; C to 1 Pt (×2)", 0.0], ["C to 3 Pt (×2); C to 1 Pt (×4); C to 2 Pt", 0.07], ["C to 3 Pt (×2); C to 1 Pt (×5)", 0.17]], "structure_Å": "C1 0.00 0.00 1.20; C2 -0.43 -0.26 2.54; H3 0.18 -0.84 3.23; C4 -1.69 0.21 2.82; H5 -2.16 0.08 3.80; C6 -2.41 0.89 1.76; C7 -3.39 1.94 2.11; H8 -2.98 2.80 2.65; C9 -4.75 1.62 2.45; H10 -5.30 2.37 3.02; C11 -5.44 0.42 2.12; H12 -6.35 0.18 2.68; C13 -4.94 -0.50 1.15; Pt(s) -0.66 -1.53 0.03; Pt(s) -1.09 1.43 0.20; Pt(s) 1.62 0.27 0.14; Pt(s) -3.20 -0.34 0.21; Pt(s) -3.70 2.61 0.06; Pt(s) -6.01 0.95 0.03; Pt(s) -5.59 -2.06 0.15"}, "run_times": ["a search for a fragment's poses with the learned potential PET-MAD (89 atoms): 1,067 s on 16 vCPUs (AMD EPYC).", "relaxations with a learned potential, and not DFT (89 atoms): 21 s on one shared H100.", "rev-vdW-DF2 relaxation of a slab, 6 runs (76 to 89 atoms): 85 to 383 s each on 16 vCPUs (AMD EPYC, Intel Xeon).", "rev-vdW-DF2 single point on a slab, with a search for lower electronic states, 4 runs (76 to 89 atoms): 46 to 813 s each on 16 vCPUs (AMD EPYC, Intel Xeon).", "r²SCAN+rVV10 single point on a slab, with a search for lower electronic states, 2 runs (76 to 89 atoms): 208 to 321 s each on 16 vCPUs (AMD EPYC, Intel Xeon).", "optB88-vdW single point on a slab, with a search for lower electronic states, 2 runs (76 to 89 atoms): 71 to 306 s each on 16 vCPUs (AMD EPYC, Intel Xeon).", "RPBE single point on a slab, with a search for lower electronic states, 2 runs (76 to 89 atoms): 54 to 78 s each on 16 vCPUs (AMD EPYC).", "rev-vdW-DF2 force constants of an adsorbate by finite differences in the DFT code, 3 runs (89 atoms): 629 to 1,586 s each on 16 vCPUs (AMD EPYC, Intel Xeon)."]}